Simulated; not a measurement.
{"formula": "Cu10Mn2Sb4S13", "space_group": "I-42m", "property": "refractive index and optical absorption", "method": {"name": "r²SCAN by independent particles, moved to HSE06's gap, without excitons, local fields, phonons or spin–orbit coupling", "program": "dft", "known_error": "We have no test on magnets, and in our tests on 54 other crystals with direct gaps over 1.2 eV, it missed the refractive index measured below the gap by 3% on average."}, "notes": ["In a magnet one shift for all transitions is crude, and those within an ion's own shell, which colour many such crystals, are missing. If p, d or f levels of Sb form a band edge, spin–orbit coupling mixes them, which can brighten a weak or forbidden transition, though not one that parity forbids.", "The onsets share the error of HSE06's gap. In our tests on 44 magnetic insulators of 3d metals, HSE06 missed the measured gap, mostly an edge of absorption, by 0.7 eV on average, and was usually too wide.", "Coordinates of k are in the reciprocal axes of the conventional cell.", "The remaining notes are on the crystal's structure and ground state.", "r²SCAN can choose the wrong magnetic order, or give one to a crystal that really has none."], "caution": "The crystal's structure or ground state is in some doubt; see the notes after the results.", "structure": {"cell": {"a": 10.282, "c": 10.609}, "sites": [["Cu", "4d", 0, 0.5, 0.25], ["Cu", "8f", 0.2226, 0, 0], ["Cu", "8g", 0.2558, 0, 0.5], ["Mn", "4e", 0, 0, 0.2252], ["Sb", "8i", 0.228, 0.228, 0.2394], ["S", "2a", 0, 0, 0], ["S", "8i", 0.1218, 0.1218, 0.6281], ["S", "16j", 0.1125, 0.3642, 0.8836]], "relaxed_in": "r²SCAN", "starting_structure": "a calculated one from the Materials Project"}, "values": {"refractive_index_at_long_wavelengths": 3.03, "electronic_permittivity": 9.2, "refractive_index_at_589_nm": 3.68, "refractive_index_at_589_nm_by_polarisation": {"across c": 3.65, "along c": 3.75}, "birefringence_at_long_wavelengths": 0.003, "birefringence_at_589_nm": 0.106, "abbe_number": null, "onset_of_direct_absorption_at_1_per_μm_eV": 1.85, "onset_above_band_gap_eV": 0.25, "onset_of_direct_absorption_at_10_per_μm_eV": 2.01, "direct_absorption_at_589_nm_per_μm": 14, "efficiency_of_an_ideal_solar_cell_0.5_μm_thick_by_direct_absorption_percent": 21.8}, "ground_state": {"method": "r²SCAN", "program": "dft", "energy_above_hull_meV_per_atom": 47, "magnetic_order": "antiferromagnetic"}, "notes_on_the_results": {"notes": ["Every transition is moved up by 0.82 eV, which makes the least direct gap 1.83 eV, as in HSE06. The band gap in HSE06 is 1.60 eV, and without phonons nothing is absorbed between the two.", "The transition across r²SCAN's least direct gap, at a point near k = (0, 0, 0.56), is weak: its Kane energy 2|p|²/m is 0.26 eV, as a mean over polarisations (0.39 across c and 0.00 along c). That is summed over the 2 transitions within about 0.03 eV of the lowest. The first transition at that point whose mean Kane energy is 1 eV or more lies 1.04 eV higher.", "The polarisations' onsets lie close together: their spread, from where one reaches 1 per μm to where all do, is 0.08 eV.", "Up to 9 eV, the mean ε₂, smoothed by 0.1 eV, has peaks of 9.6 at 4.0 eV and 8.3 at 7.5 eV.", "Light of 589 nm lies above the direct gap, so the index there is the real part of a complex one, which we haven't tested and which can change fast with the wavelength. The mean index doesn't rise from 656 nm to 486, where it is 3.77 and 3.53, so it has no Abbe number.", "Sunlight (AM1.5G) offers 25.4 mA/cm² above the band gap of 1.60 eV, of which a film 500 nm thick on a mirror, with no reflection at its front, absorbs 18.3 by direct transitions. With only the radiative loss of a perfect absorber with that gap, a film's efficiency would be 21.8%.", "The remaining notes are on the crystal's structure and ground state.", "Without a U, the gap in r²SCAN of a compound with moments on an open d shell can be several times too narrow."]}, "run_times": {"this_property": ["HSE06 single point with band energies (29 atoms, 16 k-points, bands at 4 k-points, spin-polarised): 94 s on 32 vCPUs (AMD EPYC).", "r²SCAN single point with independent-particle optics (29 atoms, 72 k-points, 36-point k-mesh for the optics, 298 bands, k·p interpolation between the k-points, spin-polarised): 3.6 min on 16 vCPUs (AMD EPYC).", "r²SCAN single point with independent-particle optics (29 atoms, 72 k-points, 1 k-point for the optics, 50 empty bands, spin-polarised): 2.4 min on 16 vCPUs (AMD EPYC).", "Together these used 2.4 vCPU-hours."]}}